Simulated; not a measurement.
{"material": "amorphous La₅₉Si₃₀Al₁₁ oxide", "nominal_atomic_percent": {"Al": 4.15, "La": 22.26, "O": 62.26, "Si": 11.32}, "how_its_cells_were_made": "The learned potential PET-MAD-S 1.6 cooled 6 melts of about 98 atoms (starting temperature 3500 to 4400 K) at 77 to 97 K/ps, with its pressure corrected to DFT's, to 45% of their starting temperature, and then to 300 K in a few ps. VASP, in r²SCAN+rVV10 without spin, then relaxed each glass's atoms and volume at 0 K. Springs kept the hot anions from pairing. So fast a quench leaves more disorder than a real glass has, and the composition may really crystallise or unmix.", "cell": "Number 4 of 6. One cell's values scatter about the glass's.", "atoms_in_the_cell": {"Al": 4, "La": 22, "O": 61, "Si": 11}, "structure": {"method": "A learned potential's quench, last relaxed in r²SCAN+rVV10 by our DFT code.", "cubic_cell_side_angstrom": 11.38, "positions_angstrom": {"Al": [[8.98, 10.42, 7.49], [6.82, 6.5, 3.24], [7.8, 8.47, 9.47], [3.86, 10.76, 4.36]], "La": [[7.18, 1.67, 5.68], [2.46, 1.49, 8.08], [11.3, 10.51, 5.32], [1.57, 2.91, 4.67], [3.03, 5.65, 9.23], [9.28, 8.44, 1.34], [10.41, 2.14, 8.24], [4.94, 2.36, 10.71], [3.4, 4.88, 1.75], [9.73, 5.36, 3.89], [7.03, 3.5, 2.53], [1.07, 9.0, 9.54], [4.35, 9.77, 11.01], [0.73, 6.66, 6.27], [7.6, 0.0, 0.08], [1.33, 8.44, 2.51], [4.98, 6.55, 6.32], [5.66, 10.43, 7.78], [6.07, 6.4, 10.9], [7.78, 4.82, 7.86], [0.1, 3.36, 0.66], [7.3, 9.73, 4.23]], "O": [[10.38, 11.37, 7.26], [11.29, 1.31, 4.1], [3.19, 6.89, 3.05], [9.72, 1.16, 2.01], [6.25, 1.43, 3.34], [1.56, 3.56, 2.31], [5.5, 6.03, 8.5], [8.39, 2.68, 7.3], [8.14, 7.67, 10.98], [2.72, 1.55, 10.75], [7.12, 7.92, 6.03], [10.62, 5.56, 10.8], [0.43, 8.28, 4.46], [3.13, 10.55, 8.19], [8.39, 7.36, 8.22], [2.54, 10.69, 5.57], [6.07, 8.72, 9.66], [3.62, 0.85, 3.41], [5.11, 0.34, 1.15], [7.61, 9.98, 1.86], [1.64, 5.73, 0.36], [0.64, 6.5, 8.78], [2.85, 5.98, 6.88], [4.74, 8.04, 1.2], [7.22, 2.37, 0.29], [4.09, 3.31, 8.55], [10.12, 4.66, 8.28], [0.88, 3.91, 9.59], [9.42, 6.4, 6.03], [5.61, 7.7, 3.76], [0.56, 0.91, 0.81], [7.57, 10.99, 6.66], [9.58, 2.54, 10.51], [8.42, 10.06, 9.11], [0.76, 0.37, 9.56], [8.32, 7.41, 3.18], [1.3, 8.99, 7.1], [0.83, 2.08, 6.78], [10.97, 6.35, 1.96], [4.04, 8.71, 6.61], [5.27, 1.44, 7.2], [0.19, 8.02, 0.18], [5.43, 10.67, 5.07], [9.92, 10.61, 0.21], [0.31, 4.86, 4.9], [4.68, 2.81, 1.87], [6.12, 5.65, 1.86], [2.06, 10.33, 0.0], [3.61, 9.42, 3.19], [9.0, 2.8, 3.97], [9.48, 9.03, 6.44], [5.88, 3.94, 6.5], [7.27, 5.13, 4.23], [3.44, 2.89, 6.06], [3.0, 8.01, 9.92], [8.99, 0.17, 4.41], [4.33, 4.74, 11.05], [7.59, 4.47, 10.22], [11.15, 10.26, 2.5], [5.69, 0.18, 9.92], [9.02, 4.05, 1.19]], "Si": [[11.23, 5.16, 9.29], [9.74, 1.4, 3.66], [1.57, 0.44, 10.96], [8.6, 7.66, 6.62], [10.7, 11.35, 1.39], [8.4, 3.43, 11.17], [0.2, 6.42, 0.46], [4.35, 8.01, 2.77], [2.77, 9.65, 6.86], [4.71, 2.99, 7.05], [4.87, 1.28, 2.46]]}}, "density": {"method": "The volume that VASP's r²SCAN+rVV10 gave after the learned potential's quench.", "known_error": "It was 4% from the measured density (root mean square) in 45 oxide glasses and dense films.", "g_per_cm3": 5.01}, "thermal_conductivity": {"method": "Calculated by the harmonic theory of Allen and Feldman, in r²SCAN+rVV10 without spin, by our plane-wave PAW DFT code. That relaxed the cell's atoms again at its volume, to 0.003 eV/Å, and found its force constants by perturbation theory, at 500 eV and Γ. They were interpolated to 4×4×4 wavevectors, with the long-ranged forces of the Born charges. A mode's diffusivity sums its couplings to the others by the heat flux, and we gave that sum's delta function a Gaussian's standard deviation of 1 meV, which is four spacings of the lower half of the modes. The modes have Bose–Einstein statistics, and the structure is frozen at every temperature. Anharmonicity, the long free paths of sound waves, any electrons' heat and a film's interfaces are left out.", "known_error": "It usually reads low, and it failed its check on films. For about 55 bulk oxide glasses at room temperature, it gave a median 0.8 of the measured value, and 0.65 to 1.1 for eight in ten. About a quarter of those were measured as diffusivities, which we multiplied by our own heat capacities. For 19 oxide and nitride films the median was 0.8 too, but that range was 0.5 to 1.6, and it predicted the changes between one laboratory's films no better than assuming none. In–Zn and In–Ga–Zn oxides read 0.45 to 0.75, and no oxide of Hf or Zr could be checked. Other temperatures are nearly unchecked, and the cold values can be much lower still, as Si₃N₄'s was at 100 K.", "at_300_k_w_per_m_k": 0.636, "along_x_y_and_z_at_300_k_w_per_m_k": [0.624, 0.62, 0.663], "by_temperature_w_per_m_k": {"100 K": 0.368, "150 K": 0.478, "200 K": 0.551, "250 K": 0.601, "300 K": 0.636, "400 K": 0.68, "500 K": 0.706, "600 K": 0.721}}, "dielectric_response": {"method": "Perturbation theory in r²SCAN+rVV10 by our DFT code, on a shifted 2×2×2 mesh, with the ions' part from the harmonic modes at Γ. One soft mode can dominate that part in a cell.", "known_error": "These weren't themselves checked against measurements. In 356 oxide cells both constants were a median 2% above those of a method in VASP, whose static constant erred by about 25% against measured oxides. That one was 1.6 to 1.8 times too high for five of nine films with much La or Zr, and only 0.4 to 0.6 of the four highest measured constants, those of Nb₂O₅, SrTa₂O₆, LaLuO₃ and a bismuth borate.", "electronic_dielectric_constant": 3.48, "static_dielectric_constant": 15.5, "mean_born_charges_e": {"Al": 2.62, "La": 4.01, "O": -2.18, "Si": 3.11}}, "run_times": ["r²SCAN+rVV10 relaxation, perturbation theory with a field and Allen–Feldman sums in our DFT code (98 atoms): 587 s on 16 vCPUs (AMD EPYC)."]}